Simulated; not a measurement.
{"formula": "YMgSn2", "space_group": "P4/mmm", "property": "electric field gradients and quadrupole couplings", "method": {"name": "r²SCAN", "program": "dft", "known_error": "In our tests on 74 crystals, 83 quadrupole couplings of various elements lay typically 10% from the measured ones, and within 25% four times in five, though small ones can be far off."}, "notes": ["The gradients are for atoms at rest. Vzz is the tensor's principal value of largest size. A coupling is the size of eQVzz/h, for the isotope's tabulated quadrupole moment Q (Stone, IAEA, INDC(NDS)-0833, 2021).", "Spin–orbit coupling is left out, which can move the gradients at and beside Sn. In our tests it moved some heavy elements' by next to nothing, and Bi's in Bi₂Se₃ by over half."], "caution": "Some of these results are doubtful; see the notes after them.", "values": {"sites": {"Y": {"Vzz_1e21_V_per_m2": -1.04, "asymmetry": 0.0}, "Mg": {"Vzz_1e21_V_per_m2": 0.7, "asymmetry": 0.0, "Vzz_axis": "along c", "isotope": "25Mg", "quadrupole_coupling_size_MHz": 3.35, "highest_NQR_line_MHz": 1.01}, "Sn": {"Vzz_1e21_V_per_m2": -17.0, "asymmetry": 0.95}}}, "structure": {"cell": {"a": 4.76, "c": 4.348}, "sites": [["Y", "1a", 0, 0, 0], ["Mg", "1c", 0.5, 0.5, 0], ["Sn", "2e", 0, 0.5, 0.5]], "relaxed_in": "r²SCAN", "starting_structure": "a calculated one from the Alexandria database"}, "ground_state": {"method": "r²SCAN", "program": "dft", "energy_above_hull_meV_per_atom": 53, "magnetic_order": "none"}, "notes_on_the_results": {"notes": ["At Y and Sn, a coarser mesh of k-points may change the gradient by up to a quarter, or by 0.04 × 10²¹ V/m² where it is small.", "Where the asymmetry is near 1, Vzz's sign and axis say little.", "The remaining notes are on the crystal's structure and ground state.", "The crystal lies 53 meV per atom above another structure of this formula, one from OQMD in space group I-42m."]}, "run_times": {"this_property": ["r²SCAN single point with electric field gradients (4 atoms, 10,400 k-points): 12 s on 16 vCPUs (AMD EPYC).", "r²SCAN single point with electric field gradients (4 atoms, 3,744 k-points): 19 s on 4 vCPUs (AMD EPYC).", "Together these used 4.5 vCPU-minutes."]}}